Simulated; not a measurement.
{"formula": "SbF3", "space_group": "Ama2", "property": "relaxed structure and ground state", "method": {"name": "B3LYP", "program": "dft", "in_general": "The crystal is relaxed with density functional theory in a plane-wave PAW code, using B3LYP, a hybrid functional that was fitted to molecules, with a fifth of exact exchange, with spin. DFT starts from a learned potential's guess (PET-MAD or PET-OMat) where that lies near the starting structure, and from the starting structure too where the guess goes far. A few collinear magnetic orders are tried wherever a moment survives, and the relaxation keeps the starting symmetry unless such an order lowers it. All this is at 0 K, for perfectly ordered crystals, without zero-point energy, spin–orbit coupling, a Hubbard U or long-range dispersion forces. Here r²SCAN relaxes each crystal first and searches its magnetic orders. B3LYP then relaxes it again on a coarser k-mesh, and its energy is corrected to the usual mesh by the change that r²SCAN shows between the two. In HSE06, where we tested it, that leaves an error of about 2 meV per atom in an insulator, and up to 20 in a metal. Where both functionals give a crystal no moments and a gap of over 0.15 eV, and r²SCAN shows that the coarser mesh displaces its structure, that is corrected in the same way."}, "structure": {"cell": {"a": 7.205, "b": 7.83, "c": 5.244}, "sites": [["Sb", "4b", 0.25, 0.2189, 0], ["F", "4b", 0.25, 0.4456, 0.1528], ["F", "8c", 0.064, 0.2982, 0.7521]], "relaxed_in": "B3LYP", "starting_structure": "a measured one from the Crystallography Open Database", "before_relaxation": {"space_group": "Ama2", "cell": {"a": 7.26, "b": 7.46, "c": 4.95}, "sites": [["Sb", "4b", 0.25, 0.2138, 0], ["F", "4b", 0.25, 0.4474, 0.153], ["F", "8c", 0.0685, 0.294, 0.7398]]}}, "values": {"volume_Å3_per_atom": 18.49, "density_g_per_cm3": 4.01, "band_gap_eV": 6.13, "least_direct_gap_eV": 6.5, "magnetic_order": "none"}, "measured": ["Measured at an unlisted temperature: a = 7.260 Å, b = 7.460 Å and c = 4.950 Å (Journal of the Chemical Society A: Inorganic, Physical, Theoretical, page 2751, 1970; COD 1527327). The relaxed volume is 10.3% larger. In the measured cell, the relaxed fractional coordinates put every atom within 0.06 Å of its measured place."], "notes_on_the_results": {"notes": ["Relaxed SbF₃: space group Ama2, 8 atoms in the primitive cell, 18.49 Å³ per atom, 4.01 g/cm³", "Neighbours: Sb has 6 F (3 at 1.95 to 1.97 and 3 at 2.62 to 2.81 Å) [SbF₃ trigonal pyramid]. F1 has 2 Sb at 1.95 and 2.81 Å (164° apart). F2 has 2 Sb at 1.97 and 2.62 Å (155° apart).", "The strongest bonds, judged by their lengths, form separate SbF₃ groups, and the shortest contact between those is Sb–F at 2.62 Å.", "Elemental Sb couldn't be calculated in B3LYP, so there is no formation energy.", "Magnetism: no moments.", "r²SCAN had relaxed the crystal to 16.41 Å³ per atom.", "Band gap (B3LYP): 6.13 eV, indirect, from the zone-boundary point k = (0, 1, 0) to Γ. The least direct gap is 6.50 eV, at the zone-boundary point k = (0, 1, 0). On this structure r²SCAN's gap is 4.99 eV, and its least direct gap is 5.34 eV. Here k is in the reciprocal axes of the conventional cell."]}, "run_times": {"this_calculation": ["r²SCAN single point, 3 runs (8 atoms): from 4 s (24 k-points) to 12 s (96 k-points, spin-polarised) on 4 vCPUs (AMD EPYC), summing to 24 s.", "r²SCAN relaxation (8 atoms, 96 k-points, 9 steps): 18 s on 4 vCPUs (AMD EPYC).", "r²SCAN relaxation (8 atoms, 288 k-points, 2 steps): 8 s on 16 vCPUs (Intel Xeon).", "B3LYP relaxation, 2 runs (8 atoms): 7 s (24 k-points, 2 steps) and 26 s (32 k-points, 10 steps) on 16 vCPUs (AMD EPYC).", "r²SCAN single point with band energies, 2 runs (8 atoms, 60 k-points): 6 s (bands at 20 k-points) and 10 s (bands at 98 k-points) on 4 vCPUs (AMD EPYC).", "B3LYP single point with band energies (8 atoms, 48 k-points, bands at 2 k-points): 12 s on 16 vCPUs (AMD EPYC).", "Together these used 18 vCPU-minutes."]}}